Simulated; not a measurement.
{"material": "amorphous SiO₂/largely crystalline HfO₂ with an oxide layer of Sn", "family": "dipole layers between amorphous silica and largely crystalline hafnia", "design": {"dopant": "Sn", "codopant": null, "share": 50}, "added_cations_1e14_per_cm2": {"Sn": 7.26}, "method": "Learned potentials made this structure. NEP89 quenched the two films, and PET-MAD relaxed them, and then, with every mass set to 25 u, melted the middle of the stack at 5000 K, held it at 3200 K for 4.5 ps, cooled it to 1400 K in 9 ps and then to 100 K, and relaxed it. r²SCAN at 500 eV (PAW, Γ point, dipole correction) then relaxed it for up to 12 steps, towards 0.12 eV/Å. Atoms tagged 0 stayed where the potentials put them, and those tagged 2 moved as one body. The undoped stacks' and crystalline oxides' values were calculated beforehand in the DFT code, with the same PAW files. A threshold shift is the vacuum step of a blank, which is the same stack with a layer of HfO₂, less this stack's.", "check_against_measurements": "This method missed its check: for six elements, differences between mean shifts were 0.32 V off, where 0.25 was allowed and predicting no change gives 0.44. That supports a large change's direction, and not its size. The other quantities are unchecked. No measured shift was compared for Sn.", "limits": "There is no silicon channel, gate metal or fixed charge, and the layer was put at the interface by hand. The potentials have no explicit long-range electrostatics. PET-MAD's energies favour large dipoles more than r²SCAN's do, so it probably exaggerates differences between layers. The slab's free faces can set its gap. The melt's height is fixed by an assumed volume for each oxide, which the added thickness mostly repeats.", "note": "This is one small glass. Its step scatters from glass to glass by 0.6 to 1.2 V, depending on the layer, so only the mean of many is a prediction. A state's shares are as the DFT code divides it among the atoms, and another division would give other shares.", "zero_of_the_shifts": "The blank only adds HfO₂ to HfO₂, which should shift nothing, yet its vacuum step lies 0.26 ± 0.05 V from that of the stack with no layer, for an unknown cause. So the zero of these shifts is unsure by about that much, and those from the blank were mostly more negative than the measured ones. This layer's mean shift is negative from the blank and positive from the stack with no layer, so the calculation doesn't show which way it moves a threshold.", "threshold_shift_of_all_cells_V": {"mean": -0.005, "standard_error": 0.066, "cells": 121, "mean_from_the_stack_with_no_layer": 0.246}, "r2SCAN": {"vacuum_step_hafnia_less_silica_eV": -2.223, "slab_gap_eV": 2.227, "highest_filled_state_shares": {"O": 0.96, "Si": 0.04, "Hf": 0.0, "Sn": 0.0}, "lowest_empty_state_shares": {"O": 0.58, "Si": 0.01, "Hf": 0.06, "Sn": 0.35}, "threshold_shift_V": 1.449, "largest_force_left_eV_per_angstrom": 0.064, "dopants": {"Sn": {"effective_coordination_number": 4.71, "oxygen_bond_angstrom": 2.066, "share_of_its_oxygens_on_Si": 0.36, "share_of_its_oxygens_on_Hf": 0.4}}, "Si_O_Si_bridges": 41, "oxygens_on_one_Si": 14, "O_O_bonds": 1}, "structure_from_the_learned_potentials": {"cell_angstrom": [10.5, 10.5, 30.0], "elements": "O O O O O O Si O O O O Si O Si O O O O O O Si Si O O O Si O O Si Si O O Si O O O Si Si O O O Si O Si O Si O O O O O Si Si Si O O Si Si O Si O Si O Si O O O Si O O O Si O O O Hf O O O Hf Hf Hf O O O Hf Hf O O O O O O O O O O O Hf O O Hf O Hf O Hf O O Hf Hf O O Hf O O Hf Hf Hf O O O O O Hf Hf Hf O O O O O O Hf O O O Hf Hf O O Hf Hf O O O O Sn O O Sn Sn O O O O O Sn Sn O O O Sn O O O O Sn Sn", "tags": "100011010110110101000100011010111101001101001011100110001101101100100010121122221211212212122221111112212112212121122112222121111212211211122212111111111111111111111111", "positions_angstrom": [[2.623, 3.474, 14.128], [0.661, 9.747, 8.461], [6.392, 0.08, 6.196], [7.056, 6.276, 8.086], [9.478, 1.497, 12.077], [6.635, 4.444, 10.09], [3.548, 4.322, 8.708], [7.964, 7.85, 10.46], [1.014, 5.761, 5.838], [1.442, 9.393, 10.982], [8.386, 6.337, 14.617], [2.032, 4.522, 6.137], [3.341, 7.543, 11.173], [6.997, 9.158, 10.166], [0.21, 8.219, 6.343], [8.679, 2.058, 9.708], [8.786, 9.761, 7.186], [3.399, 5.409, 9.859], [6.623, 9.384, 8.61], [3.448, 2.837, 9.355], [7.683, 5.137, 9.017], [4.461, 8.434, 11.92], [4.848, 4.446, 7.739], [6.923, 8.059, 6.261], [3.56, 4.6, 5.485], [10.099, 6.619, 9.772], [5.215, 4.018, 12.406], [0.083, 6.417, 8.25], [1.503, 10.373, 9.694], [8.781, 2.547, 8.21], [6.552, 8.026, 15.693], [2.544, 5.347, 12.357], [2.004, 9.798, 12.468], [3.634, 9.759, 12.428], [0.452, 0.403, 6.083], [0.97, 3.25, 11.995], [10.4, 6.648, 6.64], [6.131, 1.59, 6.764], [0.957, 6.437, 10.628], [9.024, 8.342, 16.122], [1.228, 3.154, 5.688], [1.616, 4.255, 13.108], [7.602, 1.926, 7.323], [0.953, 1.858, 6.649], [9.356, 8.114, 10.026], [5.069, 4.354, 6.132], [8.912, 5.583, 10.025], [5.602, 8.864, 10.876], [6.912, 2.229, 11.602], [2.431, 1.623, 7.259], [10.278, 2.245, 7.703], [0.561, 1.718, 11.758], [8.19, 1.412, 11.088], [3.51, 1.493, 8.451], [5.62, 2.829, 5.812], [5.017, 1.381, 7.917], [7.914, 7.167, 15.891], [6.626, 3.846, 11.651], [8.871, 6.285, 6.153], [2.53, 6.181, 10.98], [0.867, 1.279, 10.217], [7.275, 6.494, 6.494], [0.383, 4.99, 13.831], [10.01, 8.57, 17.344], [2.263, 4.556, 7.749], [8.531, 4.134, 8.079], [7.752, 10.397, 10.843], [10.399, 9.663, 7.016], [6.222, 5.468, 5.74], [3.064, 0.186, 9.26], [1.456, 8.842, 13.651], [7.186, 9.444, 7.075], [5.66, 6.753, 18.884], [4.053, 10.258, 24.502], [4.031, 6.752, 20.897], [9.369, 8.004, 20.388], [9.29, 2.612, 22.501], [7.55, 7.818, 24.457], [7.556, 10.261, 24.505], [5.801, 3.859, 24.085], [5.748, 2.939, 20.476], [7.552, 1.201, 22.98], [7.019, 0.779, 16.897], [7.595, 1.469, 20.78], [4.051, 2.565, 24.452], [0.623, 0.451, 19.084], [4.056, 6.446, 22.979], [9.303, 0.082, 22.691], [3.984, 1.31, 17.231], [4.05, 5.009, 24.51], [0.442, 9.32, 20.459], [2.296, 2.605, 22.5], [0.556, 5.005, 24.515], [9.298, 7.859, 22.499], [5.805, 0.082, 22.688], [7.412, 4.035, 20.587], [10.078, 7.346, 18.458], [7.743, 9.254, 20.263], [2.322, 2.993, 20.506], [7.646, 6.736, 20.644], [0.546, 4.238, 17.206], [5.805, 9.11, 24.077], [5.798, 2.609, 22.497], [4.021, 5.566, 19.294], [7.551, 5.01, 24.514], [9.218, 3.077, 20.448], [2.268, 1.742, 18.972], [0.546, 2.563, 24.455], [9.3, 3.86, 24.089], [5.87, 8.178, 20.297], [5.804, 5.33, 22.695], [2.31, 9.755, 18.89], [7.553, 6.449, 22.985], [0.501, 1.514, 20.822], [5.505, 4.199, 18.73], [2.306, 9.107, 24.078], [0.556, 6.443, 22.982], [7.498, 0.338, 18.928], [5.683, 2.284, 14.998], [2.312, 7.854, 22.493], [7.545, 2.567, 24.458], [4.06, 7.816, 24.45], [9.304, 5.333, 22.702], [2.282, 8.225, 20.35], [4.052, 1.196, 22.977], [0.682, 5.442, 18.948], [0.52, 6.711, 20.818], [9.271, 1.846, 18.793], [0.611, 4.054, 20.519], [0.561, 7.814, 24.449], [4.051, 1.482, 20.822], [2.304, 5.327, 22.692], [9.304, 9.112, 24.082], [5.85, 1.667, 18.943], [2.483, 4.26, 18.767], [0.554, 10.254, 24.508], [7.293, 5.302, 18.806], [4.068, 0.297, 19.098], [4.038, 4.1, 20.787], [2.301, 0.079, 22.689], [0.552, 1.195, 22.982], [2.302, 3.859, 24.085], [1.471, 0.806, 12.747], [5.805, 7.858, 22.493], [9.023, 2.98, 15.075], [7.843, 6.296, 17.229], [9.486, 2.935, 16.98], [4.152, 9.158, 15.523], [7.542, 3.54, 17.46], [2.269, 8.532, 15.403], [6.157, 10.483, 15.088], [2.362, 6.801, 18.888], [2.992, 6.716, 15.48], [9.461, 9.835, 18.261], [7.897, 4.478, 12.424], [9.258, 4.732, 19.105], [2.356, 2.789, 17.102], [5.728, 2.556, 17.018], [4.077, 9.214, 20.567], [5.141, 7.65, 13.119], [0.954, 8.951, 16.764], [4.583, 3.838, 14.313], [0.666, 1.615, 17.003], [5.784, 9.656, 18.813], [5.612, 5.36, 15.009], [3.98, 3.779, 16.446], [4.888, 7.187, 15.002], [8.977, 4.609, 14.005]]}, "structure_after_r2SCAN": {"cell_angstrom": [10.5, 10.5, 30.0], "elements": "O O O O O O Si O O O O Si O Si O O O O O O Si Si O O O Si O O Si Si O O Si O O O Si Si O O O Si O Si O Si O O O O O Si Si Si O O Si Si O Si O Si O Si O O O Si O O O Si O O O Hf O O O Hf Hf Hf O O O Hf Hf O O O O O O O O O O O Hf O O Hf O Hf O Hf O O Hf Hf O O Hf O O Hf Hf Hf O O O O O Hf Hf Hf O O O O O O Hf O O O Hf Hf O O Hf Hf O O O O Sn O O Sn Sn O O O O O Sn Sn O O O Sn O O O O Sn Sn", "tags": "100011010110110101000100011010111101001101001011100110001101101100100010121122221211212212122221111112212112212121122112222121111212211211122212111111111111111111111111", "positions_angstrom": [[2.641, 3.587, 14.111], [0.661, 9.747, 8.461], [6.392, 0.08, 6.196], [7.056, 6.276, 8.086], [9.507, 1.568, 12.07], [6.629, 4.448, 10.079], [3.548, 4.322, 8.708], [7.969, 7.877, 10.478], [1.014, 5.761, 5.838], [1.402, 9.455, 11.004], [8.459, 6.491, 14.533], [2.032, 4.522, 6.137], [3.329, 7.623, 11.062], [7.014, 9.194, 10.168], [0.21, 8.219, 6.343], [8.672, 2.09, 9.715], [8.786, 9.761, 7.186], [3.402, 5.417, 9.855], [6.623, 9.384, 8.61], [3.448, 2.837, 9.355], [7.683, 5.137, 9.017], [4.429, 8.49, 11.864], [4.848, 4.446, 7.739], [6.923, 8.059, 6.261], [3.56, 4.6, 5.485], [10.09, 6.632, 9.762], [5.216, 4.082, 12.386], [0.083, 6.417, 8.25], [1.494, 10.399, 9.687], [8.781, 2.547, 8.21], [6.646, 8.219, 15.56], [2.571, 5.454, 12.35], [2.004, 9.886, 12.462], [3.629, 9.824, 12.382], [0.452, 0.403, 6.083], [1.006, 3.331, 11.951], [10.4, 6.648, 6.64], [6.131, 1.59, 6.764], [0.953, 6.47, 10.619], [9.133, 8.505, 16.037], [1.228, 3.154, 5.688], [1.637, 4.341, 13.064], [7.602, 1.926, 7.323], [0.953, 1.858, 6.649], [9.346, 8.128, 9.998], [5.069, 4.354, 6.132], [8.906, 5.596, 10.029], [5.627, 8.917, 10.896], [6.936, 2.272, 11.646], [2.431, 1.623, 7.259], [10.278, 2.245, 7.703], [0.586, 1.794, 11.725], [8.205, 1.451, 11.099], [3.51, 1.493, 8.451], [5.62, 2.829, 5.812], [5.017, 1.381, 7.917], [8.002, 7.357, 15.786], [6.629, 3.884, 11.638], [8.871, 6.285, 6.153], [2.535, 6.24, 10.937], [0.879, 1.326, 10.193], [7.275, 6.494, 6.494], [0.402, 5.074, 13.79], [10.065, 8.787, 17.289], [2.263, 4.556, 7.749], [8.531, 4.134, 8.079], [7.769, 10.434, 10.849], [10.399, 9.663, 7.016], [6.222, 5.468, 5.74], [3.064, 0.186, 9.26], [1.484, 8.963, 13.687], [7.186, 9.444, 7.075], [5.73, 6.972, 18.839], [4.107, 10.514, 24.458], [4.097, 6.996, 20.846], [9.411, 8.228, 20.342], [9.344, 2.867, 22.456], [7.604, 8.074, 24.412], [7.61, 10.516, 24.46], [5.855, 4.115, 24.04], [5.796, 3.187, 20.434], [7.606, 1.456, 22.935], [7.058, 0.997, 16.867], [7.645, 1.713, 20.744], [4.105, 2.821, 24.407], [0.667, 0.667, 19.033], [4.11, 6.701, 22.934], [9.357, 0.337, 22.646], [4.027, 1.513, 17.207], [4.104, 5.264, 24.466], [0.475, 9.554, 20.398], [2.35, 2.861, 22.455], [0.61, 5.261, 24.47], [9.352, 8.115, 22.454], [5.859, 0.338, 22.643], [7.454, 4.275, 20.519], [10.123, 7.567, 18.408], [7.799, 9.49, 20.215], [2.375, 3.235, 20.456], [7.697, 6.983, 20.627], [0.585, 4.408, 17.19], [5.859, 9.366, 24.032], [5.852, 2.864, 22.452], [4.068, 5.809, 19.238], [7.605, 5.266, 24.47], [9.27, 3.321, 20.404], [2.286, 1.992, 18.912], [0.6, 2.819, 24.41], [9.354, 4.116, 24.044], [5.931, 8.399, 20.254], [5.858, 5.585, 22.65], [2.371, 9.999, 18.881], [7.607, 6.704, 22.94], [0.554, 1.749, 20.775], [5.537, 4.415, 18.65], [2.36, 9.363, 24.033], [0.61, 6.698, 22.938], [7.551, 0.565, 18.886], [5.716, 2.485, 14.988], [2.366, 8.11, 22.448], [7.599, 2.822, 24.413], [4.114, 8.072, 24.406], [9.358, 5.588, 22.658], [2.332, 8.466, 20.315], [4.106, 1.452, 22.932], [0.729, 5.67, 18.906], [0.569, 6.952, 20.78], [9.325, 2.074, 18.754], [0.661, 4.297, 20.48], [0.615, 8.069, 24.404], [4.089, 1.733, 20.774], [2.358, 5.583, 22.648], [9.358, 9.367, 24.038], [5.899, 1.898, 18.913], [2.53, 4.503, 18.728], [0.608, 10.51, 24.463], [7.345, 5.507, 18.705], [4.129, 0.521, 19.071], [4.094, 4.353, 20.739], [2.355, 0.335, 22.644], [0.606, 1.451, 22.937], [2.356, 4.114, 24.04], [1.503, 0.906, 12.73], [5.859, 8.113, 22.448], [9.042, 3.134, 15.044], [7.895, 6.512, 17.141], [9.531, 3.113, 16.932], [4.241, 9.387, 15.459], [7.592, 3.751, 17.421], [2.355, 8.767, 15.424], [6.232, 10.732, 15.035], [2.408, 7.045, 18.867], [3.068, 6.951, 15.6], [9.489, 10.05, 18.192], [7.882, 4.57, 12.4], [9.307, 4.969, 19.059], [2.369, 2.99, 17.048], [5.75, 2.778, 16.995], [4.139, 9.452, 20.536], [5.03, 7.65, 13.072], [1.025, 9.209, 16.776], [4.589, 4.015, 14.279], [0.701, 1.789, 16.942], [5.835, 9.88, 18.784], [5.621, 5.522, 15.005], [3.986, 3.977, 16.42], [4.942, 7.375, 14.991], [8.995, 4.741, 13.938]]}, "run_times": ["melt and quench of 2 cells with the learned potential PET-MAD, 64 runs (168 atoms): 2,210 to 6,397 s each on 4 vCPUs (AMD EPYC, Intel Xeon).", "r²SCAN relaxation, 126 runs (168 atoms): 108 to 1,826 s each on 16 vCPUs (AMD EPYC, Intel Xeon).", "HSE06 single point, 4 runs (168 atoms): 455 to 894 s each on 16 vCPUs (AMD EPYC, Intel Xeon)."]}